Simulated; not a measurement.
{"formula": "Sc2Mg2Ag2AuZn", "space_group": "P-4m2", "property": "surface energy and work function", "of": {"face": "(1 0 1)", "terminations": ["half a plane of Ag, with 2 Sc at 0.96 Å beneath it as cut", "half a plane of Ag, with 2 Mg at 0.96 Å beneath it as cut"]}, "method": {"name": "r²SCAN on a slab", "program": "dft", "known_error": "In our r²SCAN tests, work functions were 0.2 eV too low on average and up to 0.7 (37 faces of 16 crystals), and five elements' mean surface energies within 21% of measurement; compounds' are untested."}, "notes": ["The surface stress is rough: in our test on one face of a metal, it went from 0.8 to 1.9 N/m with the mesh and the thickness.", "The cut leaves half of one plane on each side, and a face that ends in a whole plane can have very different values.", "The slab's two sides differ, so its energy and stress are their means, and any pair of numbers is in the order of the terminations.", "The slab is bare and stoichiometric. A learned potential (PET-OMat) chose its cut and starting positions, from which r²SCAN relaxed it, with its middle held. A reconstruction may have been missed, and no other thickness was tried.", "The values leave out spin–orbit coupling."], "structure": {"cell": {"a": 4.701, "c": 6.661}, "sites": [["Sc", "2g", 0, 0.5, 0.249], ["Mg", "2g", 0, 0.5, 0.7487], ["Ag", "1a", 0, 0, 0], ["Ag", "1c", 0.5, 0.5, 0.5], ["Au", "1b", 0.5, 0.5, 0], ["Zn", "1d", 0, 0, 0.5]], "relaxed_in": "r²SCAN", "starting_structure": "a calculated one from the Open Quantum Materials Database", "slab": {"atoms": 24, "thickness_A": 11.5, "surface_cell": {"a": 4.7, "b": 8.15, "gamma": 90.0}}}, "values": {"mean_surface_energy_J_per_m2": 1.27, "work_function_eV": [3.38, 3.55], "mean_tensile_surface_stress_averaged_over_directions_N_per_m": 1.1, "outer_atoms_move_out_from_slab_middle_A": [{"Ag": -0.37}, {"Ag": -0.21}]}, "ground_state": {"method": "r²SCAN", "program": "dft", "energy_above_hull_meV_per_atom": 15, "magnetic_order": "none"}, "notes_on_the_results": {"notes": ["The cut breaks 15.7 Sc–Mg (3.32 to 3.33 Å), 10.4 Mg–Ag (2.88 to 2.89 Å), 10.4 Sc–Ag (2.88 Å), 7.8 Ag–Au (3.32 to 3.33 Å), 7.8 Ag–Zn (3.32 to 3.33 Å), 2.6 Mg–Au (2.89 Å), 2.6 Mg–Zn (2.88 Å), 2.6 Sc–Au (2.88 Å) and 2.6 Sc–Zn (2.88 Å) bonds per nm², for the two new faces together.", "Another cut of this face gives 1.31 J/m², as the mean of its two sides."]}, "run_times": {"this_property": ["The learned potential PET-OMat, first guess at the structure, which DFT may not use (8 atoms): 12 s on 4 vCPUs (Intel Xeon).", "The learned potential PET-OMat, screening and relaxations of candidate slabs, 4 runs (at most 112 atoms): from 30 s (1 face) to 2.5 min (13 faces) on 16 vCPUs (AMD EPYC), summing to 4.2 min.", "r²SCAN relaxation in a fixed cell, 5 runs (cell with vacuum, 4 steps): from 30 s (16 atoms, 64 k-points) to 71 s (24 atoms, 48 k-points) on 16 vCPUs (Intel Xeon), summing to 4.2 min.", "r²SCAN single point, 5 runs (cell with vacuum): from 45 s (16 atoms, 144 k-points) to 75 s (24 atoms, 84 k-points) on 16 vCPUs (Intel Xeon), summing to 5.1 min.", "r²SCAN single point, 3 runs (8 atoms): from 49 s (1,440 k-points) to 2.1 min (1,428 k-points) on 4 vCPUs (Intel Xeon), summing to 4.5 min.", "Together these used 3.9 vCPU-hours.", "These runs were for 5 cuts of its faces together."]}}